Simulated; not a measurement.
{"material": "amorphous BaTiO₃ on 4H-SiC", "family": "amorphous insulators on GaN and silicon carbide", "design": {"channel": "4H-SiC", "host": "Ba", "guest": "Ti", "share": 0.5, "nitrogen": 0}, "what": "one periodic stack of amorphous BaTiO₃ and 4H-SiC(0001), with two interfaces", "formula": "Ba18Ti18C120H24O66Si120", "method": "Quenched from the melt with the learned potential PET-MAD, and partly relaxed in r²SCAN with the channel's inner planes held. The barriers use this stack's line-up, HSE06 edges for the channel, and dielectric-dependent PBE0 edges for the vibrating glass. The channel is two mirrored halves, whose backs are capped with hydrogen and face each other across a gap.", "check_against_measurements": {"summary": "Barriers for holes were compared with 18 photoemission values from three groups, mostly of simple oxides on GaN. A change of insulator within one group's values was 0.63 eV off, against 1.03 eV for predicting no change, but among the metal oxides alone it was hardly better than predicting no change. Barriers for electrons failed the same check (1.6 eV off, no better than no change), and oxynitrides, the interface's own dipole and the other properties are unchecked.", "properties": {"barrier for holes": {"bar": "missed, with an error in a change of 0.63 eV, where 0.5 was allowed and predicting no change gives 1.03", "least_change_taken_as_resolved": "0.65 eV"}}, "failed": {"barrier for electrons": "an error in a change of 1.63 eV, against a bar of 0.50 and 1.60 for predicting no change"}}, "known_limit": "Against 12 measured cases on GaN and SiC, ten of this method's conduction edges were within about 0.8 eV, as often high as low. MgO's was about 3 eV too low, and that of an oxide of Al and Ti 1.5 eV too high. So a change in the barrier for electrons between insulators was no better than predicting none.", "caveats": ["By our own rule, a cell is partly crystallised if its cations' strongest Bragg peak is over half a perfect crystal's. Glassy ones have 0.15 to 0.4 of it, and some lie between.", "The hybrid's gaps of these glasses can miss those of real films by about 2 eV either way. Silica's is 9.9 eV against a measured 8.9 (Afanas'ev and Stesmans, 2000), and MgO's barriers on GaN are 2.3 eV for holes and 0.1 for electrons, against a measured 1.2 and 2.8 (Supardan and colleagues, 2019)."], "quench_ps": 13.8, "partly_crystallised": false, "strongest_bragg_peak_of_the_cations": 0.194, "barriers_ev": {"electrons": 0.299, "holes": 2.453}, "r2scan_gap_at_one_k_point_ev": 1.283, "largest_force_left_ev_angstrom": 0.105, "structure_from_learned_potential": {"lattice_angstrom": [[9.228, 5.328, 0.0], [-9.228, 5.328, 0.0], [0.0, 0.0, 47.699]], "sites_fractional": [["Si", 0.0016, 0.5023, 0.5741], ["Si", 0.1685, 0.8321, 0.5767], ["Si", 0.9987, 0.0004, 0.5732], ["Si", 0.1634, 0.3351, 0.5725], ["Si", 0.3365, 0.6659, 0.5747], ["Si", 0.3325, 0.1691, 0.5751], ["Si", 0.4955, 0.4966, 0.5738], ["Si", 0.667, 0.8383, 0.5751], ["Si", 0.503, 0.0017, 0.5756], ["Si", 0.6718, 0.3375, 0.5743], ["Si", 0.8339, 0.6681, 0.5742], ["Si", 0.8335, 0.1681, 0.574], ["C", 0.1689, 0.6676, 0.5617], ["C", 0.3348, 0.0021, 0.5631], ["C", 0.1662, 0.1676, 0.561], ["C", 0.3318, 0.498, 0.5602], ["C", 0.5012, 0.8359, 0.5614], ["C", 0.5014, 0.3327, 0.5615], ["C", 0.6651, 0.6678, 0.5627], ["C", 0.8332, 0.0015, 0.5607], ["C", 0.6676, 0.1685, 0.5616], ["C", 0.8355, 0.5036, 0.5607], ["C", 0.0013, 0.8343, 0.562], ["C", 0.998, 0.3343, 0.5608], ["Si", 0.1671, 0.6671, 0.5222], ["Si", 0.3336, 0.0002, 0.5226], ["Si", 0.1668, 0.1668, 0.5215], ["Si", 0.3329, 0.4997, 0.5213], ["Si", 0.5001, 0.834, 0.522], ["Si", 0.5001, 0.3328, 0.5218], ["Si", 0.6662, 0.667, 0.5222], ["Si", 0.8329, 0.0001, 0.5215], ["Si", 0.6666, 0.1667, 0.5219], ["Si", 0.8338, 0.5008, 0.5215], ["Si", 0.0004, 0.8331, 0.522], ["Si", 0.9995, 0.3337, 0.5214], ["C", 0.1667, 0.5, 0.5087], ["C", 0.3333, 0.8333, 0.5087], ["C", 0.1667, 1.0, 0.5087], ["C", 0.3333, 0.3333, 0.5087], ["C", 0.5, 0.6667, 0.5087], ["C", 0.5, 0.1667, 0.5087], ["C", 0.6667, 0.5, 0.5087], ["C", 0.8333, 0.8333, 0.5087], ["C", 0.6667, 1.0, 0.5087], ["C", 0.8333, 0.3333, 0.5087], ["C", 0.0, 0.6667, 0.5087], ["C", 0.0, 0.1667, 0.5087], ["Si", 0.1667, 0.5, 0.469], ["Si", 0.3333, 0.8333, 0.469], ["Si", 0.1667, 1.0, 0.469], ["Si", 0.3333, 0.3333, 0.469], ["Si", 0.5, 0.6667, 0.469], ["Si", 0.5, 0.1667, 0.469], ["Si", 0.6667, 0.5, 0.469], ["Si", 0.8333, 0.8333, 0.469], ["Si", 0.6667, 1.0, 0.469], ["Si", 0.8333, 0.3333, 0.469], ["Si", 0.0, 0.6667, 0.469], ["Si", 0.0, 0.1667, 0.469], ["C", 0.1667, 0.6667, 0.4557], ["C", 0.3333, 0.0, 0.4557], ["C", 0.1667, 0.1667, 0.4557], ["C", 0.3333, 0.5, 0.4557], ["C", 0.5, 0.8333, 0.4557], ["C", 0.5, 0.3333, 0.4557], ["C", 0.6667, 0.6667, 0.4557], ["C", 0.8333, 0.0, 0.4557], ["C", 0.6667, 0.1667, 0.4557], ["C", 0.8333, 0.5, 0.4557], ["C", 0.0, 0.8333, 0.4557], ["C", 0.0, 0.3333, 0.4557], ["Si", 0.1667, 0.6667, 0.4162], ["Si", 0.3333, 0.0, 0.4162], ["Si", 0.1667, 0.1667, 0.4162], ["Si", 0.3333, 0.5, 0.4162], ["Si", 0.5, 0.8333, 0.4162], ["Si", 0.5, 0.3333, 0.4162], ["Si", 0.6667, 0.6667, 0.4162], ["Si", 0.8333, 0.0, 0.4162], ["Si", 0.6667, 0.1667, 0.4162], ["Si", 0.8333, 0.5, 0.4162], ["Si", 0.0, 0.8333, 0.4162], ["Si", 0.0, 0.3333, 0.4162], ["C", 1.0, 0.5, 0.4031], ["C", 0.1667, 0.8333, 0.4031], ["C", 0.0, 0.0, 0.4031], ["C", 0.1667, 0.3333, 0.4031], ["C", 0.3333, 0.6667, 0.4031], ["C", 0.3333, 0.1667, 0.4031], ["C", 0.5, 0.5, 0.4031], ["C", 0.6667, 0.8333, 0.4031], ["C", 0.5, 1.0, 0.4031], ["C", 0.6667, 0.3333, 0.4031], ["C", 0.8333, 0.6667, 0.4031], ["C", 0.8333, 0.1667, 0.4031], ["Si", 1.0, 0.5, 0.3634], ["Si", 0.1667, 0.8333, 0.3634], ["Si", 0.0, 0.0, 0.3634], ["Si", 0.1667, 0.3333, 0.3634], ["Si", 0.3333, 0.6667, 0.3634], ["Si", 0.3333, 0.1667, 0.3634], ["Si", 0.5, 0.5, 0.3634], ["Si", 0.6667, 0.8333, 0.3634], ["Si", 0.5, 1.0, 0.3634], ["Si", 0.6667, 0.3333, 0.3634], ["Si", 0.8333, 0.6667, 0.3634], ["Si", 0.8333, 0.1667, 0.3634], ["C", 0.1667, 0.6667, 0.3502], ["C", 0.3333, 0.0, 0.3502], ["C", 0.1667, 0.1667, 0.3502], ["C", 0.3333, 0.5, 0.3502], ["C", 0.5, 0.8333, 0.3502], ["C", 0.5, 0.3333, 0.3502], ["C", 0.6667, 0.6667, 0.3502], ["C", 0.8333, 0.0, 0.3502], ["C", 0.6667, 0.1667, 0.3502], ["C", 0.8333, 0.5, 0.3502], ["C", 0.0, 0.8333, 0.3502], ["C", 0.0, 0.3333, 0.3502], ["H", 0.1667, 0.6667, 0.3277], ["H", 0.3333, 0.0, 0.3277], ["H", 0.1667, 0.1667, 0.3277], ["H", 0.3333, 0.5, 0.3277], ["H", 0.5, 0.8333, 0.3277], ["H", 0.5, 0.3333, 0.3277], ["H", 0.6667, 0.6667, 0.3277], ["H", 0.8333, 0.0, 0.3277], ["H", 0.6667, 0.1667, 0.3277], ["H", 0.8333, 0.5, 0.3277], ["H", 0.0, 0.8333, 0.3277], ["H", 0.0, 0.3333, 0.3277], ["Si", 0.0008, 0.5021, 0.001], ["Si", 0.1715, 0.8366, 0.0001], ["Si", 0.0005, 0.0018, 0.9996], ["Si", 0.1635, 0.3305, 0.0023], ["Si", 0.3353, 0.6657, 0.0008], ["Si", 0.3303, 0.167, 0.0], ["Si", 0.4975, 0.5003, 0.9988], ["Si", 0.6697, 0.8373, 0.9976], ["Si", 0.5004, 0.0026, 0.9977], ["Si", 0.6699, 0.3367, 0.9974], ["Si", 0.8338, 0.6685, 0.0004], ["Si", 0.8326, 0.1654, 0.999], ["C", 0.1689, 0.6685, 0.0134], ["C", 0.3347, 0.0023, 0.0128], ["C", 0.1649, 0.1656, 0.0141], ["C", 0.3321, 0.498, 0.0139], ["C", 0.5025, 0.8354, 0.0119], ["C", 0.5007, 0.3346, 0.0118], ["C", 0.6659, 0.6683, 0.0117], ["C", 0.8336, 0.0, 0.0128], ["C", 0.6675, 0.1685, 0.0119], ["C", 0.8338, 0.502, 0.0132], ["C", 0.0021, 0.8352, 0.0127], ["C", 0.9977, 0.3335, 0.0131], ["Si", 0.1671, 0.6672, 0.0529], ["Si", 0.3339, 0.0005, 0.0525], ["Si", 0.1663, 0.1662, 0.0532], ["Si", 0.3335, 0.4996, 0.0531], ["Si", 0.5012, 0.8343, 0.0521], ["Si", 0.5004, 0.3336, 0.052], ["Si", 0.6663, 0.6671, 0.0521], ["Si", 0.8329, 0.9997, 0.0524], ["Si", 0.6666, 0.1669, 0.0519], ["Si", 0.8329, 0.5, 0.0527], ["Si", 0.0005, 0.8338, 0.0526], ["Si", 0.999, 0.3331, 0.0529], ["C", 0.1667, 0.5, 0.0659], ["C", 0.3333, 0.8333, 0.0659], ["C", 0.1667, 1.0, 0.0659], ["C", 0.3333, 0.3333, 0.0659], ["C", 0.5, 0.6667, 0.0659], ["C", 0.5, 0.1667, 0.0659], ["C", 0.6667, 0.5, 0.0659], ["C", 0.8333, 0.8333, 0.0659], ["C", 0.6667, 1.0, 0.0659], ["C", 0.8333, 0.3333, 0.0659], ["C", 0.0, 0.6667, 0.0659], ["C", 0.0, 0.1667, 0.0659], ["Si", 0.1667, 0.5, 0.1056], ["Si", 0.3333, 0.8333, 0.1056], ["Si", 0.1667, 1.0, 0.1056], ["Si", 0.3333, 0.3333, 0.1056], ["Si", 0.5, 0.6667, 0.1056], ["Si", 0.5, 0.1667, 0.1056], ["Si", 0.6667, 0.5, 0.1056], ["Si", 0.8333, 0.8333, 0.1056], ["Si", 0.6667, 1.0, 0.1056], ["Si", 0.8333, 0.3333, 0.1056], ["Si", 0.0, 0.6667, 0.1056], ["Si", 0.0, 0.1667, 0.1056], ["C", 0.1667, 0.6667, 0.1188], ["C", 0.3333, 0.0, 0.1188], ["C", 0.1667, 0.1667, 0.1188], ["C", 0.3333, 0.5, 0.1188], ["C", 0.5, 0.8333, 0.1188], ["C", 0.5, 0.3333, 0.1188], ["C", 0.6667, 0.6667, 0.1188], ["C", 0.8333, 0.0, 0.1188], ["C", 0.6667, 0.1667, 0.1188], ["C", 0.8333, 0.5, 0.1188], ["C", 0.0, 0.8333, 0.1188], ["C", 0.0, 0.3333, 0.1188], ["Si", 0.1667, 0.6667, 0.1584], ["Si", 0.3333, 0.0, 0.1584], ["Si", 0.1667, 0.1667, 0.1584], ["Si", 0.3333, 0.5, 0.1584], ["Si", 0.5, 0.8333, 0.1584], ["Si", 0.5, 0.3333, 0.1584], ["Si", 0.6667, 0.6667, 0.1584], ["Si", 0.8333, 0.0, 0.1584], ["Si", 0.6667, 0.1667, 0.1584], ["Si", 0.8333, 0.5, 0.1584], ["Si", 0.0, 0.8333, 0.1584], ["Si", 0.0, 0.3333, 0.1584], ["C", 1.0, 0.5, 0.1714], ["C", 0.1667, 0.8333, 0.1714], ["C", 0.0, 0.0, 0.1714], ["C", 0.1667, 0.3333, 0.1714], ["C", 0.3333, 0.6667, 0.1714], ["C", 0.3333, 0.1667, 0.1714], ["C", 0.5, 0.5, 0.1714], ["C", 0.6667, 0.8333, 0.1714], ["C", 0.5, 1.0, 0.1714], ["C", 0.6667, 0.3333, 0.1714], ["C", 0.8333, 0.6667, 0.1714], ["C", 0.8333, 0.1667, 0.1714], ["Si", 1.0, 0.5, 0.2111], ["Si", 0.1667, 0.8333, 0.2111], ["Si", 0.0, 0.0, 0.2111], ["Si", 0.1667, 0.3333, 0.2111], ["Si", 0.3333, 0.6667, 0.2111], ["Si", 0.3333, 0.1667, 0.2111], ["Si", 0.5, 0.5, 0.2111], ["Si", 0.6667, 0.8333, 0.2111], ["Si", 0.5, 1.0, 0.2111], ["Si", 0.6667, 0.3333, 0.2111], ["Si", 0.8333, 0.6667, 0.2111], ["Si", 0.8333, 0.1667, 0.2111], ["C", 0.1667, 0.6667, 0.2244], ["C", 0.3333, 0.0, 0.2244], ["C", 0.1667, 0.1667, 0.2244], ["C", 0.3333, 0.5, 0.2244], ["C", 0.5, 0.8333, 0.2244], ["C", 0.5, 0.3333, 0.2244], ["C", 0.6667, 0.6667, 0.2244], ["C", 0.8333, 0.0, 0.2244], ["C", 0.6667, 0.1667, 0.2244], ["C", 0.8333, 0.5, 0.2244], ["C", 0.0, 0.8333, 0.2244], ["C", 0.0, 0.3333, 0.2244], ["H", 0.1667, 0.6667, 0.2468], ["H", 0.3333, 0.0, 0.2468], ["H", 0.1667, 0.1667, 0.2468], ["H", 0.3333, 0.5, 0.2468], ["H", 0.5, 0.8333, 0.2468], ["H", 0.5, 0.3333, 0.2468], ["H", 0.6667, 0.6667, 0.2468], ["H", 0.8333, 0.0, 0.2468], ["H", 0.6667, 0.1667, 0.2468], ["H", 0.8333, 0.5, 0.2468], ["H", 0.0, 0.8333, 0.2468], ["H", 0.0, 0.3333, 0.2468], ["Ti", 0.9825, 0.1418, 0.6299], ["O", 0.4275, 0.7039, 0.7897], ["O", 0.6924, 0.3536, 0.6084], ["O", 0.168, 0.8286, 0.6102], ["Ti", 0.8109, 0.0099, 0.9379], ["O", 0.3131, 0.3349, 0.923], ["O", 0.6765, 0.8581, 0.6092], ["Ti", 0.3097, 0.7775, 0.7941], ["O", 0.4212, 0.337, 0.845], ["O", 0.8399, 0.1631, 0.6086], ["O", 0.4053, 0.9819, 0.7868], ["O", 0.5303, 0.1428, 0.8545], ["Ti", 0.3477, 0.088, 0.7649], ["O", 0.986, 0.1676, 0.7158], ["Ba", 0.9158, 0.347, 0.9206], ["O", 0.7879, 0.2782, 0.7568], ["Ba", 0.9874, 0.111, 0.7735], ["O", 0.6699, 0.9777, 0.7117], ["O", 0.8395, 0.1581, 0.9647], ["O", 0.3007, 0.4463, 0.7395], ["Ba", 0.9614, 0.598, 0.8578], ["O", 0.169, 0.8257, 0.965], ["O", 0.8374, 0.7395, 0.6858], ["Ti", 0.5854, 0.3363, 0.8571], ["O", 0.9891, 0.6408, 0.9145], ["O", 0.8295, 0.8875, 0.906], ["Ti", 0.0135, 0.9874, 0.8903], ["O", 0.4973, 0.6978, 0.8905], ["O", 0.8506, 0.0463, 0.6575], ["Ba", 0.6589, 0.9223, 0.8682], ["O", 0.6863, 0.8521, 0.9627], ["Ba", 0.5176, 0.2244, 0.6493], ["O", 0.2207, 0.7533, 0.8261], ["Ti", 0.4937, 0.9734, 0.69], ["O", 0.3899, 0.4208, 0.6611], ["O", 0.7223, 0.4748, 0.6592], ["Ti", 0.6436, 0.9818, 0.6357], ["O", 0.3505, 0.6554, 0.6076], ["Ba", 0.5011, 0.1956, 0.929], ["O", 0.3427, 0.9541, 0.6699], ["Ti", 0.8241, 0.1258, 0.6955], ["O", 0.9865, 0.36, 0.8599], ["Ti", 0.8527, 0.5216, 0.6288], ["O", 0.004, 0.1467, 0.9203], ["Ba", 0.6741, 0.1993, 0.8046], ["O", 0.5268, 0.8395, 0.6596], ["O", 0.6561, 0.1082, 0.6639], ["Ti", 0.2012, 0.8029, 0.7288], ["O", 0.3322, 0.6471, 0.9668], ["O", 0.5247, 0.1404, 0.7087], ["Ba", 0.6263, 0.6628, 0.6479], ["O", 0.1783, 0.039, 0.9128], ["O", 0.5063, 0.2583, 0.7576], ["Ti", 0.3065, 0.3365, 0.629], ["O", 0.1565, 0.3222, 0.9672], ["O", 0.6652, 0.4123, 0.8909], ["O", 0.234, 0.127, 0.7859], ["O", 0.6801, 0.3482, 0.9637], ["Ba", 0.3811, 0.8103, 0.9263], ["Ba", 0.2959, 0.4549, 0.8746], ["Ba", 0.2584, 0.0346, 0.84], ["O", 0.9837, 0.6207, 0.6569], ["O", 0.8396, 0.0962, 0.8192], ["O", 0.8335, 0.6618, 0.6094], ["O", 0.7225, 0.4269, 0.8306], ["O", 0.3612, 0.8053, 0.7138], ["O", 0.5249, 0.0105, 0.6101], ["Ba", 0.0485, 0.4417, 0.7373], ["O", 0.4824, 0.5063, 0.9645], ["Ba", 0.2667, 0.2576, 0.7068], ["Ba", 0.5063, 0.7035, 0.7375], ["O", 0.123, 0.3139, 0.8092], ["O", 0.1492, 0.3278, 0.6078], ["Ba", 0.3883, 0.4219, 0.7945], ["O", 0.3069, 0.161, 0.966], ["Ti", 0.1618, 0.1534, 0.9402], ["O", 0.1828, 0.7122, 0.7624], ["O", 0.2257, 0.9868, 0.7342], ["Ba", 0.0831, 0.9054, 0.652], ["Ba", 0.2424, 0.6763, 0.6488], ["O", 0.7271, 0.4749, 0.7193], ["O", 0.8265, 0.2978, 0.7023], ["Ti", 0.0034, 0.6722, 0.9503], ["Ti", 0.9995, 0.2289, 0.8387], ["O", 0.699, 0.0473, 0.9158], ["O", 0.4904, 0.0014, 0.9642], ["O", 0.9914, 0.4966, 0.6085], ["O", 0.0612, 0.1299, 0.8619], ["O", 0.2128, 0.5197, 0.9198], ["O", 0.0057, 0.0136, 0.9651], ["O", 0.144, 0.189, 0.6516], ["Ti", 0.8534, 0.5884, 0.6899], ["Ti", 0.2969, 0.4708, 0.9463], ["O", 0.3247, 0.1856, 0.6098], ["O", 0.0027, 0.5134, 0.9662], ["O", 0.0464, 0.6705, 0.7102], ["O", 0.8453, 0.6742, 0.9655], ["Ti", 0.6785, 0.2911, 0.7295], ["Ba", 0.6659, 0.6191, 0.9219], ["O", 0.0185, 0.8626, 0.8666], ["O", 0.4725, 0.4743, 0.6078], ["O", 0.993, 0.0074, 0.608]]}, "structure_after_r2scan": {"lattice_angstrom": [[9.228, 5.328, 0.0], [-9.228, 5.328, 0.0], [0.0, 0.0, 47.699]], "sites_fractional": [["Si", 0.0013, 0.5009, 0.5743], ["Si", 0.1683, 0.8309, 0.577], ["Si", 0.9988, 0.9991, 0.5732], ["Si", 0.1633, 0.3338, 0.5728], ["Si", 0.337, 0.6645, 0.5748], ["Si", 0.3322, 0.1672, 0.5751], ["Si", 0.4944, 0.4951, 0.574], ["Si", 0.6667, 0.8356, 0.575], ["Si", 0.5023, 0.9997, 0.5755], ["Si", 0.6704, 0.3356, 0.5743], ["Si", 0.8332, 0.6666, 0.5746], ["Si", 0.8327, 0.1663, 0.5741], ["C", 0.1687, 0.6664, 0.562], ["C", 0.3343, 0.0004, 0.5632], ["C", 0.1661, 0.1665, 0.5612], ["C", 0.3313, 0.4969, 0.5603], ["C", 0.5012, 0.8345, 0.5615], ["C", 0.5007, 0.3315, 0.5617], ["C", 0.6646, 0.6658, 0.5628], ["C", 0.8331, 1.0, 0.5609], ["C", 0.667, 0.167, 0.5618], ["C", 0.835, 0.5022, 0.5609], ["C", 0.0008, 0.8328, 0.5623], ["C", 0.9977, 0.333, 0.5611], ["Si", 0.1671, 0.6668, 0.5223], ["Si", 0.3336, 0.9999, 0.5226], ["Si", 0.1668, 0.1666, 0.5216], ["Si", 0.3327, 0.4993, 0.5214], ["Si", 0.5002, 0.8338, 0.522], ["Si", 0.4999, 0.3326, 0.5219], ["Si", 0.6661, 0.6665, 0.5222], ["Si", 0.8329, 0.9999, 0.5216], ["Si", 0.6665, 0.1664, 0.5219], ["Si", 0.8338, 0.5007, 0.5216], ["Si", 0.0002, 0.8328, 0.5221], ["Si", 0.9995, 0.3334, 0.5215], ["C", 0.1667, 0.5, 0.5087], ["C", 0.3333, 0.8333, 0.5087], ["C", 0.1667, 1.0, 0.5087], ["C", 0.3333, 0.3333, 0.5087], ["C", 0.5, 0.6667, 0.5087], ["C", 0.5, 0.1667, 0.5087], ["C", 0.6667, 0.5, 0.5087], ["C", 0.8333, 0.8333, 0.5087], ["C", 0.6667, 1.0, 0.5087], ["C", 0.8333, 0.3333, 0.5087], ["C", 0.0, 0.6667, 0.5087], ["C", 0.0, 0.1667, 0.5087], ["Si", 0.1667, 0.5, 0.469], ["Si", 0.3333, 0.8333, 0.469], ["Si", 0.1667, 1.0, 0.469], ["Si", 0.3333, 0.3333, 0.469], ["Si", 0.5, 0.6667, 0.469], ["Si", 0.5, 0.1667, 0.469], ["Si", 0.6667, 0.5, 0.469], ["Si", 0.8333, 0.8333, 0.469], ["Si", 0.6667, 1.0, 0.469], ["Si", 0.8333, 0.3333, 0.469], ["Si", 0.0, 0.6667, 0.469], ["Si", 0.0, 0.1667, 0.469], ["C", 0.1667, 0.6667, 0.4557], ["C", 0.3333, 0.0, 0.4557], ["C", 0.1667, 0.1667, 0.4557], ["C", 0.3333, 0.5, 0.4557], ["C", 0.5, 0.8333, 0.4557], ["C", 0.5, 0.3333, 0.4557], ["C", 0.6667, 0.6667, 0.4557], ["C", 0.8333, 0.0, 0.4557], ["C", 0.6667, 0.1667, 0.4557], ["C", 0.8333, 0.5, 0.4557], ["C", 0.0, 0.8333, 0.4557], ["C", 0.0, 0.3333, 0.4557], ["Si", 0.1667, 0.6667, 0.4162], ["Si", 0.3333, 0.0, 0.4162], ["Si", 0.1667, 0.1667, 0.4162], ["Si", 0.3333, 0.5, 0.4162], ["Si", 0.5, 0.8333, 0.4162], ["Si", 0.5, 0.3333, 0.4162], ["Si", 0.6667, 0.6667, 0.4162], ["Si", 0.8333, 0.0, 0.4162], ["Si", 0.6667, 0.1667, 0.4162], ["Si", 0.8333, 0.5, 0.4162], ["Si", 0.0, 0.8333, 0.4162], ["Si", 0.0, 0.3333, 0.4162], ["C", 1.0, 0.5, 0.4031], ["C", 0.1667, 0.8333, 0.4031], ["C", 0.0, 0.0, 0.4031], ["C", 0.1667, 0.3333, 0.4031], ["C", 0.3333, 0.6667, 0.4031], ["C", 0.3333, 0.1667, 0.4031], ["C", 0.5, 0.5, 0.4031], ["C", 0.6667, 0.8333, 0.4031], ["C", 0.5, 1.0, 0.4031], ["C", 0.6667, 0.3333, 0.4031], ["C", 0.8333, 0.6667, 0.4031], ["C", 0.8333, 0.1667, 0.4031], ["Si", 1.0, 0.5, 0.3634], ["Si", 0.1667, 0.8333, 0.3634], ["Si", 0.0, 0.0, 0.3634], ["Si", 0.1667, 0.3333, 0.3634], ["Si", 0.3333, 0.6667, 0.3634], ["Si", 0.3333, 0.1667, 0.3634], ["Si", 0.5, 0.5, 0.3634], ["Si", 0.6667, 0.8333, 0.3634], ["Si", 0.5, 1.0, 0.3634], ["Si", 0.6667, 0.3333, 0.3634], ["Si", 0.8333, 0.6667, 0.3634], ["Si", 0.8333, 0.1667, 0.3634], ["C", 0.1667, 0.6667, 0.3502], ["C", 0.3333, 0.0, 0.3502], ["C", 0.1667, 0.1667, 0.3502], ["C", 0.3333, 0.5, 0.3502], ["C", 0.5, 0.8333, 0.3502], ["C", 0.5, 0.3333, 0.3502], ["C", 0.6667, 0.6667, 0.3502], ["C", 0.8333, 0.0, 0.3502], ["C", 0.6667, 0.1667, 0.3502], ["C", 0.8333, 0.5, 0.3502], ["C", 0.0, 0.8333, 0.3502], ["C", 0.0, 0.3333, 0.3502], ["H", 0.1667, 0.6667, 0.3277], ["H", 0.3333, 0.0, 0.3277], ["H", 0.1667, 0.1667, 0.3277], ["H", 0.3333, 0.5, 0.3277], ["H", 0.5, 0.8333, 0.3277], ["H", 0.5, 0.3333, 0.3277], ["H", 0.6667, 0.6667, 0.3277], ["H", 0.8333, 0.0, 0.3277], ["H", 0.6667, 0.1667, 0.3277], ["H", 0.8333, 0.5, 0.3277], ["H", 0.0, 0.8333, 0.3277], ["H", 0.0, 0.3333, 0.3277], ["Si", 0.9999, 0.5009, 0.0014], ["Si", 0.1703, 0.8348, 0.0003], ["Si", 0.9999, 0.001, 0.9999], ["Si", 0.1635, 0.3302, 0.0024], ["Si", 0.3343, 0.6644, 0.0011], ["Si", 0.3294, 0.1656, 0.0003], ["Si", 0.4972, 0.4994, 0.999], ["Si", 0.6689, 0.8356, 0.9983], ["Si", 0.4996, 0.0016, 0.9982], ["Si", 0.6687, 0.3349, 0.9978], ["Si", 0.8339, 0.6672, 0.0008], ["Si", 0.8321, 0.1642, 0.9993], ["C", 0.1683, 0.6673, 0.0135], ["C", 0.3337, 0.0011, 0.013], ["C", 0.1645, 0.1653, 0.0142], ["C", 0.3319, 0.4974, 0.014], ["C", 0.5015, 0.8341, 0.0121], ["C", 0.4999, 0.3334, 0.0118], ["C", 0.6658, 0.667, 0.0119], ["C", 0.8332, 0.9991, 0.013], ["C", 0.6671, 0.1674, 0.0121], ["C", 0.833, 0.5006, 0.0134], ["C", 0.0016, 0.8346, 0.0128], ["C", 0.9975, 0.3326, 0.0131], ["Si", 0.167, 0.667, 0.053], ["Si", 0.3336, 0.0001, 0.0525], ["Si", 0.1661, 0.1661, 0.0532], ["Si", 0.3333, 0.4993, 0.0531], ["Si", 0.5009, 0.834, 0.0521], ["Si", 0.5002, 0.3333, 0.052], ["Si", 0.6663, 0.6667, 0.0522], ["Si", 0.8328, 0.9995, 0.0525], ["Si", 0.6666, 0.1667, 0.0519], ["Si", 0.8327, 0.4996, 0.0527], ["Si", 0.0005, 0.8338, 0.0526], ["Si", 0.9989, 0.3329, 0.0529], ["C", 0.1667, 0.5, 0.0659], ["C", 0.3333, 0.8333, 0.0659], ["C", 0.1667, 1.0, 0.0659], ["C", 0.3333, 0.3333, 0.0659], ["C", 0.5, 0.6667, 0.0659], ["C", 0.5, 0.1667, 0.0659], ["C", 0.6667, 0.5, 0.0659], ["C", 0.8333, 0.8333, 0.0659], ["C", 0.6667, 1.0, 0.0659], ["C", 0.8333, 0.3333, 0.0659], ["C", 0.0, 0.6667, 0.0659], ["C", 0.0, 0.1667, 0.0659], ["Si", 0.1667, 0.5, 0.1056], ["Si", 0.3333, 0.8333, 0.1056], ["Si", 0.1667, 1.0, 0.1056], ["Si", 0.3333, 0.3333, 0.1056], ["Si", 0.5, 0.6667, 0.1056], ["Si", 0.5, 0.1667, 0.1056], ["Si", 0.6667, 0.5, 0.1056], ["Si", 0.8333, 0.8333, 0.1056], ["Si", 0.6667, 1.0, 0.1056], ["Si", 0.8333, 0.3333, 0.1056], ["Si", 0.0, 0.6667, 0.1056], ["Si", 0.0, 0.1667, 0.1056], ["C", 0.1667, 0.6667, 0.1188], ["C", 0.3333, 0.0, 0.1188], ["C", 0.1667, 0.1667, 0.1188], ["C", 0.3333, 0.5, 0.1188], ["C", 0.5, 0.8333, 0.1188], ["C", 0.5, 0.3333, 0.1188], ["C", 0.6667, 0.6667, 0.1188], ["C", 0.8333, 0.0, 0.1188], ["C", 0.6667, 0.1667, 0.1188], ["C", 0.8333, 0.5, 0.1188], ["C", 0.0, 0.8333, 0.1188], ["C", 0.0, 0.3333, 0.1188], ["Si", 0.1667, 0.6667, 0.1584], ["Si", 0.3333, 0.0, 0.1584], ["Si", 0.1667, 0.1667, 0.1584], ["Si", 0.3333, 0.5, 0.1584], ["Si", 0.5, 0.8333, 0.1584], ["Si", 0.5, 0.3333, 0.1584], ["Si", 0.6667, 0.6667, 0.1584], ["Si", 0.8333, 0.0, 0.1584], ["Si", 0.6667, 0.1667, 0.1584], ["Si", 0.8333, 0.5, 0.1584], ["Si", 0.0, 0.8333, 0.1584], ["Si", 0.0, 0.3333, 0.1584], ["C", 1.0, 0.5, 0.1714], ["C", 0.1667, 0.8333, 0.1714], ["C", 0.0, 0.0, 0.1714], ["C", 0.1667, 0.3333, 0.1714], ["C", 0.3333, 0.6667, 0.1714], ["C", 0.3333, 0.1667, 0.1714], ["C", 0.5, 0.5, 0.1714], ["C", 0.6667, 0.8333, 0.1714], ["C", 0.5, 1.0, 0.1714], ["C", 0.6667, 0.3333, 0.1714], ["C", 0.8333, 0.6667, 0.1714], ["C", 0.8333, 0.1667, 0.1714], ["Si", 1.0, 0.5, 0.2111], ["Si", 0.1667, 0.8333, 0.2111], ["Si", 0.0, 0.0, 0.2111], ["Si", 0.1667, 0.3333, 0.2111], ["Si", 0.3333, 0.6667, 0.2111], ["Si", 0.3333, 0.1667, 0.2111], ["Si", 0.5, 0.5, 0.2111], ["Si", 0.6667, 0.8333, 0.2111], ["Si", 0.5, 1.0, 0.2111], ["Si", 0.6667, 0.3333, 0.2111], ["Si", 0.8333, 0.6667, 0.2111], ["Si", 0.8333, 0.1667, 0.2111], ["C", 0.1667, 0.6667, 0.2244], ["C", 0.3333, 0.0, 0.2244], ["C", 0.1667, 0.1667, 0.2244], ["C", 0.3333, 0.5, 0.2244], ["C", 0.5, 0.8333, 0.2244], ["C", 0.5, 0.3333, 0.2244], ["C", 0.6667, 0.6667, 0.2244], ["C", 0.8333, 0.0, 0.2244], ["C", 0.6667, 0.1667, 0.2244], ["C", 0.8333, 0.5, 0.2244], ["C", 0.0, 0.8333, 0.2244], ["C", 0.0, 0.3333, 0.2244], ["H", 0.1667, 0.6667, 0.2468], ["H", 0.3333, 0.0, 0.2468], ["H", 0.1667, 0.1667, 0.2468], ["H", 0.3333, 0.5, 0.2468], ["H", 0.5, 0.8333, 0.2468], ["H", 0.5, 0.3333, 0.2468], ["H", 0.6667, 0.6667, 0.2468], ["H", 0.8333, 0.0, 0.2468], ["H", 0.6667, 0.1667, 0.2468], ["H", 0.8333, 0.5, 0.2468], ["H", 0.0, 0.8333, 0.2468], ["H", 0.0, 0.3333, 0.2468], ["Ti", 0.9831, 0.1408, 0.6295], ["O", 0.4287, 0.6943, 0.7899], ["O", 0.6884, 0.3502, 0.6086], ["O", 0.1684, 0.8276, 0.6106], ["Ti", 0.8129, 0.0041, 0.9389], ["O", 0.3129, 0.332, 0.9232], ["O", 0.6765, 0.8514, 0.6095], ["Ti", 0.3064, 0.7629, 0.794], ["O", 0.4111, 0.3241, 0.8444], ["O", 0.837, 0.159, 0.6091], ["O", 0.3966, 0.9677, 0.7886], ["O", 0.5214, 0.1328, 0.8551], ["Ti", 0.3448, 0.0715, 0.7644], ["O", 0.9846, 0.1462, 0.7163], ["Ba", 0.9138, 0.3402, 0.9221], ["O", 0.7887, 0.2543, 0.7577], ["Ba", 0.966, 0.0829, 0.7725], ["O", 0.6721, 0.9585, 0.7118], ["O", 0.84, 0.1555, 0.965], ["O", 0.3027, 0.4338, 0.739], ["Ba", 0.9554, 0.587, 0.858], ["O", 0.1669, 0.822, 0.9652], ["O", 0.8315, 0.7256, 0.6881], ["Ti", 0.5765, 0.3259, 0.8569], ["O", 0.9771, 0.6285, 0.9143], ["O", 0.8355, 0.8824, 0.9076], ["Ti", 0.0163, 0.9828, 0.8906], ["O", 0.5012, 0.6895, 0.892], ["O", 0.8511, 0.0344, 0.657], ["Ba", 0.6644, 0.9149, 0.8692], ["O", 0.6857, 0.8487, 0.9633], ["Ba", 0.5161, 0.2123, 0.6491], ["O", 0.2138, 0.7327, 0.8257], ["Ti", 0.4932, 0.9584, 0.6894], ["O", 0.3983, 0.4021, 0.6615], ["O", 0.7204, 0.4633, 0.6601], ["Ti", 0.6416, 0.9733, 0.6348], ["O", 0.3527, 0.6537, 0.6076], ["Ba", 0.4985, 0.1927, 0.9297], ["O", 0.3389, 0.9446, 0.6714], ["Ti", 0.8248, 0.1054, 0.6953], ["O", 0.9889, 0.353, 0.8582], ["Ti", 0.8488, 0.5151, 0.6286], ["O", 0.005, 0.1452, 0.9202], ["Ba", 0.6672, 0.1866, 0.8051], ["O", 0.523, 0.8304, 0.6592], ["O", 0.6559, 0.0958, 0.6643], ["Ti", 0.2024, 0.7852, 0.7277], ["O", 0.3306, 0.6445, 0.967], ["O", 0.5276, 0.1225, 0.71], ["Ba", 0.6241, 0.654, 0.6481], ["O", 0.1782, 0.0353, 0.9132], ["O", 0.5069, 0.2401, 0.759], ["Ti", 0.3082, 0.3296, 0.6291], ["O", 0.1572, 0.3215, 0.9672], ["O", 0.6542, 0.4038, 0.8906], ["O", 0.2263, 0.11, 0.784], ["O", 0.6776, 0.3452, 0.964], ["Ba", 0.3915, 0.8119, 0.9271], ["Ba", 0.292, 0.448, 0.8753], ["Ba", 0.2528, 0.026, 0.8386], ["O", 0.9791, 0.6171, 0.6571], ["O", 0.8299, 0.0793, 0.8207], ["O", 0.8322, 0.6592, 0.61], ["O", 0.7163, 0.4158, 0.8308], ["O", 0.3644, 0.789, 0.7135], ["O", 0.5223, 0.0051, 0.6104], ["Ba", 0.0492, 0.424, 0.7384], ["O", 0.482, 0.5049, 0.9648], ["Ba", 0.2648, 0.2402, 0.7066], ["Ba", 0.5096, 0.6915, 0.7372], ["O", 0.1096, 0.2928, 0.806], ["O", 0.1488, 0.3236, 0.6082], ["Ba", 0.3776, 0.4012, 0.793], ["O", 0.3049, 0.1583, 0.9663], ["Ti", 0.1617, 0.1532, 0.9404], ["O", 0.1846, 0.6986, 0.7617], ["O", 0.2275, 0.9679, 0.7335], ["Ba", 0.0734, 0.8985, 0.6515], ["Ba", 0.237, 0.6756, 0.647], ["O", 0.7365, 0.4586, 0.7208], ["O", 0.8291, 0.2782, 0.703], ["Ti", 0.0027, 0.6691, 0.9499], ["Ti", 0.9967, 0.2179, 0.8374], ["O", 0.6974, 0.037, 0.9165], ["O", 0.4902, 0.0009, 0.9647], ["O", 0.9911, 0.495, 0.6089], ["O", 0.0603, 0.123, 0.8613], ["O", 0.21, 0.5173, 0.9198], ["O", 0.0037, 0.0127, 0.9652], ["O", 0.1408, 0.189, 0.6526], ["Ti", 0.8513, 0.5751, 0.6902], ["Ti", 0.2976, 0.4709, 0.9464], ["O", 0.3239, 0.1805, 0.6101], ["O", 0.0007, 0.512, 0.9665], ["O", 0.0457, 0.6493, 0.7102], ["O", 0.847, 0.6719, 0.9658], ["Ti", 0.6847, 0.2723, 0.7296], ["Ba", 0.6663, 0.6116, 0.9227], ["O", 0.0208, 0.8558, 0.8671], ["O", 0.4691, 0.4713, 0.6081], ["O", 0.9951, 0.0061, 0.6083]]}, "definitions": "The barrier for holes is the channel's valence edge less the insulator's, and that for electrons is the insulator's conduction edge less the channel's. By our own rule, the glass's valence edge passes over one filled level for every 20 anions, which in oxides usually puts it 0.2 to 0.7 eV under the highest, and with nitrogen can put it further. Its conduction edge passes over up to as many empty levels that are spread over fewer than ten atoms.", "run_times": ["r²SCAN and HSE06 on the channel's crystal (8 atoms): 8 s on 16 vCPUs (Intel Xeon).", "melt, quench and vibrations of the glass with PET-MAD, 6 runs (100 atoms): 1,839 to 3,179 s each on 4 vCPUs (AMD EPYC).", "r²SCAN relaxation of the glass in the DFT code, 6 runs (100 atoms): 161 to 1,033 s each on 16 vCPUs (AMD EPYC, Intel Xeon).", "levels of the glass in the DFT code, once with HSE06 and twice with dielectric-dependent PBE0, 6 runs (100 atoms): 462 to 707 s each on 16 vCPUs (AMD EPYC, Intel Xeon).", "melt and quench of the insulator on the channel with PET-MAD, 10 runs (270 atoms): 607 to 2,764 s each on 16 vCPUs (AMD EPYC, Intel Xeon).", "r²SCAN relaxation of the stack in the DFT code, 10 runs (366 atoms): 213 to 989 s each on 16 vCPUs (AMD EPYC, Intel Xeon)."]}